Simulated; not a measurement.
{"series": "Exchange of hydroxide, oxide or water for HF, to give W(VI) with n × fluoride, at a net charge of 0", "what_changes": "the number of ligands, n", "about": "These values are gathered from the members' own records, and the series may have further members that aren't given here. A pair of members is compared in the methods that have both. The methods disagree on it if two put it in opposite orders, each by more than any stated margin, and it's otherwise too close to tell if one is within that margin. Signs are counted likewise. A percentage is null where the mean size is within the margin. Agreement between methods doesn't show that they're right.", "quantities": [{"quantity": "log₁₀ K of exchange, with 12 outer waters", "methods_and_checks": ["Single points in def2-TZVPD and SMD water, with any CCSD(T) in a local approximation (DLPNO) and near its basis limit, on B3LYP-D4's structures and vibrations of the lowest forms that a learned potential proposed, at 25 °C. Any CCSD(T) has ωB97M-V's outer waters. All methods share their arrangements, which scatter by about 6 kJ/mol a solute, so small differences between members may be chance. We found too few measured constants of this sort to check it. As a rough guide, this is the check of our binding constants. Against 553 binding constants that were measured, or follow from measured constants, ωB97M-V's values with 12 outer waters were 2.5 powers of ten off on average (50% of their mean size), with a mean error of +1.8.", "The local approximation can err more for a metal's oxo ions than for other species. On seven such reactions it was within 0.04 eV of canonical CCSD(T) for four, and off by 1.0, 2.2 and 2.3 powers of ten for the rest, the last being for HMnO₄'s pKa with no outer waters, which it puts at −2.0 against the canonical −4.3 (about 50% off)."], "members": [{"member": "n = 1", "note": "[WO₂(OH)₂(H₂O)₂] + HF ⇌ [WO₂F(OH)(H₂O)₂] + H₂O.", "ωB97M-V": 3.1, "PBE0-D3(BJ)": 2.3, "r²SCAN-D4": 1.7, "CCSD(T)": 2.7}, {"member": "n = 2", "note": "[WO₂F(OH)(H₂O)₂] + HF ⇌ [WO₂F₂(H₂O)₂] + H₂O.", "ωB97M-V": 4.1, "PBE0-D3(BJ)": 3.7, "r²SCAN-D4": 3.3, "CCSD(T)": 3.9}, {"member": "n = 3", "note": "[WO₂F₂(H₂O)₂] + HF ⇌ [WOF₃(OH)(H₂O)] + H₂O.", "ωB97M-V": -0.2, "PBE0-D3(BJ)": -0.4, "r²SCAN-D4": -0.5}, {"member": "n = 4", "note": "[WOF₃(OH)(H₂O)] + HF ⇌ [WOF₄(H₂O)] + H₂O.", "ωB97M-V": -4.8, "PBE0-D3(BJ)": -6.6, "r²SCAN-D4": -6.7, "CCSD(T)": -5.1}]}, {"quantity": "log₁₀ K of exchange, with no outer waters", "methods_and_checks": ["Single points in def2-TZVPD and SMD water, with any CCSD(T) in a local approximation (DLPNO) and near its basis limit, on B3LYP-D4's structures and vibrations of the lowest forms that a learned potential proposed, at 25 °C. Each species' form was chosen by ωB97M-V, allowing for outer waters, and so needn't be its lowest without them, or in another method. We found too few measured constants of this sort to check it. As a rough guide, this is the check of our binding constants. Against 553 binding constants that were measured, or follow from measured constants, ωB97M-V's values with no outer waters were 9.3 powers of ten off on average (185% of their mean size), with a mean error of +9.3.", "The local approximation can err more for a metal's oxo ions than for other species. On seven such reactions it was within 0.04 eV of canonical CCSD(T) for four, and off by 1.0, 2.2 and 2.3 powers of ten for the rest, the last being for HMnO₄'s pKa with no outer waters, which it puts at −2.0 against the canonical −4.3 (about 50% off)."], "members": [{"member": "n = 1", "note": "[WO₂(OH)₂(H₂O)₂] + HF ⇌ [WO₂F(OH)(H₂O)₂] + H₂O.", "ωB97M-V": 7.1, "PBE0-D3(BJ)": 6.7, "r²SCAN-D4": 7.5, "LC-ωPBE-D3(BJ)": 7.4, "CCSD(T)": 6.7}, {"member": "n = 2", "note": "[WO₂F(OH)(H₂O)₂] + HF ⇌ [WO₂F₂(H₂O)₂] + H₂O.", "ωB97M-V": 5.4, "PBE0-D3(BJ)": 4.9, "r²SCAN-D4": 5.7, "LC-ωPBE-D3(BJ)": 5.7, "CCSD(T)": 5.1}, {"member": "n = 3", "note": "[WO₂F₂(H₂O)₂] + HF ⇌ [WOF₃(OH)(H₂O)] + H₂O.", "ωB97M-V": 3.5, "PBE0-D3(BJ)": 3.3, "LC-ωPBE-D3(BJ)": 4.2}, {"member": "n = 4", "note": "[WOF₃(OH)(H₂O)] + HF ⇌ [WOF₄(H₂O)] + H₂O.", "ωB97M-V": 1.9, "PBE0-D3(BJ)": 1.4, "r²SCAN-D4": 2.3, "LC-ωPBE-D3(BJ)": 2.4, "CCSD(T)": 1.6}, {"member": "n = 5", "note": "[WOF₄(H₂O)] + HF ⇌ [WF₅(OH)] + H₂O.", "ωB97M-V": -9.4, "PBE0-D3(BJ)": -8.7, "r²SCAN-D4": -6.7, "LC-ωPBE-D3(BJ)": -8.4, "CCSD(T)": -15.4}, {"member": "n = 6", "note": "[WF₅(OH)] + HF ⇌ [WF₆(H₂O)]. Its record lists a doubt.", "ωB97M-V": -4.1, "PBE0-D3(BJ)": -5.3, "r²SCAN-D4": -2.6, "LC-ωPBE-D3(BJ)": -5.6, "CCSD(T)": -5.1}]}, {"quantity": "the product's shortest bond from the centre to that ligand, in Å", "methods_and_checks": ["B3LYP-D4 in C-PCM water, with no outer waters. Each species' form was chosen by ωB97M-V, allowing for outer waters, and so needn't be its lowest without them, or in another method."], "members": [{"member": "n = 1", "note": "In [WO₂F(OH)(H₂O)₂].", "B3LYP-D4": 1.933}, {"member": "n = 2", "note": "In [WO₂F₂(H₂O)₂].", "B3LYP-D4": 1.911}, {"member": "n = 3", "note": "In [WOF₃(OH)(H₂O)].", "B3LYP-D4": 1.898}, {"member": "n = 4", "note": "In [WOF₄(H₂O)].", "B3LYP-D4": 1.881}, {"member": "n = 5", "note": "In [WF₅(OH)].", "B3LYP-D4": 1.871}, {"member": "n = 6", "note": "In [WF₆(H₂O)].", "B3LYP-D4": 1.871}]}]}